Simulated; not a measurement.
{"formula": "Gd2Hf2O7", "space_group": "C2/m", "property": "Mössbauer parameters", "of": {"nucleus": "155Gd"}, "method": {"name": "r²SCAN", "program": "dft", "known_error": "In our tests its isomer shifts missed 17 measured ones by 0.02 mm/s on average, of a range of 0.7."}, "notes": ["The parameters are for atoms at rest. Velocities are for the γ ray of 86.5 keV. The coupling is eQVzz, for the ground level's tabulated quadrupole moment Q of +1270 mb (Stone, IAEA, INDC(NDS)-0833, 2021).", "The isomer shift is against a source in SmPd₃, from the density at the nucleus by a straight line that is fitted to the measured shifts of 17 sites. Thirteen of those sites are in closely related silicides, and none is in an oxide. In our tests on three metals, Vzz was 0.4 to 1.6 times the measured one.", "Spin–orbit coupling is left out, which can move the gradients at and beside Gd and Hf. In our tests it moved some heavy elements' by next to nothing, and Bi's in Bi₂Se₃ by over half.", "The gradients are those of the magnetic state, whose order, uneven filling of the orbitals or slight distortion can give a site a gradient or an asymmetry that the structure's symmetry forbids.", "The remaining notes are on the crystal's structure and ground state.", "The gap in r²SCAN is typically 20 to 30% too narrow, by our tests.", "r²SCAN can choose the wrong magnetic order, or give one to a crystal that really has none."], "structure": {"cell": {"a": 6.945, "b": 9.613, "c": 5.563, "beta": 100.14}, "sites": [["Gd", "4g", 0, 0.3085, 0], ["Hf", "4i", 0.2558, 0, 0.3999], ["O", "2c", 0, 0, 0.5], ["O", "4i", 0.4417, 0, 0.7254], ["O", "8j", 0.2316, 0.1703, 0.202]], "relaxed_in": "r²SCAN", "starting_structure": "a calculated one from the Alexandria database"}, "values": {"sites": {"Gd": {"isomer_shift_mm_per_s": 0.52, "quadrupole_coupling_mm_per_s": -6.36, "Vzz_1e21_V_per_m2": -14.5, "asymmetry": 0.41, "Vzz_axis": "at 46° to its shortest bond (to O)"}}}, "ground_state": {"method": "r²SCAN", "program": "dft", "energy_above_hull_meV_per_atom": 117, "magnetic_order": "antiferromagnetic"}, "notes_on_the_results": {"notes": ["No hyperfine field is given, since in our tests at Eu and Gd its contact part was 3 to 8 times the whole measured field.", "The remaining notes are on the crystal's structure and ground state.", "The crystal lies 117 meV per atom above another structure of this formula, one from the Materials Project in space group Fd-3m."]}, "run_times": {"this_property": ["r²SCAN single point with electric field gradients (11 atoms, 240 k-points, spin-polarised): 38 s on 16 vCPUs (AMD EPYC)."]}}